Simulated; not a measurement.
{"formula": "RuS2", "space_group": "Pa-3", "property": "the band gap in LAK, TASK, mTASK or HLE17, semilocal stand-ins for a hybrid", "method": {"name": "a meta-GGA made for gaps, starting from the crystal as relaxed in r²SCAN", "program": "VASP 6.6.1", "settings": {"functional": "LAK"}, "run_in": "LAK", "in_general": "Each meta-GGA is self-consistent on the ground state's structure and magnetic order, without spin–orbit coupling. In our tests against measured gaps, mean errors for s–p semiconductors and wide-gap insulators were: TASK +0.1 and −0.5 eV, mTASK +0.4 and +0.5, LAK −0.2 and −2.4, HLE17 −0.3 and −1.7, and r²SCAN −0.6 and −2.5. All were low for oxides with empty d shells, and TASK averaged −0.7 in oxides and fluorides. VASP gives the levels, and our own scripts find the band edges. Any check in GPAW calls Libxc through a wrapper of our own for LAK and HLE17, and makes some of its PAW files afresh."}, "structure": {"cell": {"a": 5.632}, "sites": [["Ru", "4a", 0, 0, 0], ["S", "8c", 0.3878, 0.3878, 0.3878]], "relaxed_in": "r²SCAN", "starting_structure": "a measured one from the Crystallography Open Database"}, "values": {"band_gap_in_LAK_in_eV": 1.05, "excess_of_the_least_direct_gap_over_the_band_gap_in_LAK_in_eV": 0.28}, "notes_on_the_results": {"notes": ["Band gap in LAK, by VASP, on the structure that r²SCAN gave: 1.05 eV, indirect, from a point near k = (0.44, 0, 0) to Γ. The least direct gap is 1.33 eV, at Γ. Here k is in the reciprocal axes of the conventional cell.", "Band gap in r²SCAN itself, by our DFT code in the ground state: 0.87 eV, indirect, from a point near k = (0.45, 0, 0) to Γ."]}, "run_times": {"this_calculation": ["VASP, LAK ground state and band-edge search (12 atoms, 5×5×5 k-mesh): 2.4 min on 16 vCPUs (AMD EPYC)."]}}